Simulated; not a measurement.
{"formula": "SnAs4Te7", "space_group": "P-3m1", "property": "quasiparticle band gap", "method": {"name": "G₀W₀ from HSE06, without phonons or spin–orbit coupling", "program": "dft", "known_error": "In our tests on six crystals whose gaps in r²SCAN are too narrow to start from, G₀W₀ from HSE06 without spin–orbit coupling was 0.1 to 0.5 eV wider than the measured gap."}, "notes": ["Spin–orbit coupling on Sn and Te can narrow the gap by tenths of an eV or more where their p or d states form a band edge, above all a degenerate one.", "The DFT code gives the quasiparticle levels, and our own scripts extrapolate them in plane waves and k-points and interpolate them onto a denser mesh of k-points.", "Coordinates of k are in the reciprocal axes of the conventional cell."], "values": {"band_gap_eV": 0.41, "gap_type": "indirect, but nearly direct", "valence_top_at": "near k = (0, 0.12, 0.37)", "conduction_bottom_at": "near k = (0.08, 0, 0.26)", "least_direct_gap_eV": 0.44, "least_direct_gap_at": "near k = (0, 0.12, 0.37)", "numerical_error_eV": 0.06, "quasiparticle_weight_at_valence_top": 0.77, "quasiparticle_weight_at_conduction_bottom": 0.77, "gap_between_the_same_states_in_HSE06_eV": 0.4, "gap_between_the_same_states_with_bare_exchange_eV": 2.8, "band_gap_with_spin_orbit_eV": null}, "structure": {"cell": {"a": 4.117, "c": 23.395}, "sites": [["Sn", "1a", 0, 0, 0], ["As", "2d", "1/3", "2/3", 0.1635], ["As", "2d", "1/3", "2/3", 0.4225], ["Te", "1b", 0, 0, 0.5], ["Te", "2c", 0, 0, 0.229], ["Te", "2d", "1/3", "2/3", 0.6445], ["Te", "2d", "1/3", "2/3", 0.9154]], "relaxed_in": "r²SCAN+rVV10", "starting_structure": "a calculated one from the Open Quantum Materials Database"}, "ground_state": {"method": "r²SCAN+rVV10", "program": "dft", "energy_above_hull_meV_per_atom": 27, "band_gap_eV": 0.26, "band_gap_with_spin_orbit_eV": 0.0, "magnetic_order": "none"}, "notes_on_the_results": {"notes": ["At their nearest, the two edges' k-points lie 0.12 Å⁻¹ apart.", "On 144 k-points, with the screening and the empty bands cut off at 100 eV, G₀W₀'s gap is an unconverged 0.37 eV. Extrapolating the mesh, from 36 and 144 points, changes that by −0.01 eV. Extrapolating the basis, by runs with harder PAW files and cutoffs of up to 260 eV on a coarser mesh, and by a remainder that is fitted to higher cutoffs in small cells, changes it by +0.04 eV. An edge lies between the mesh's points, where the correction is interpolated. The numerical error is about ±0.06 eV, mostly from the basis.", "G₀W₀ was first run on a pair of k-meshes, to place the band edges. The finer of those is the coarser of the final two. The finest mesh was chosen to come near the edges, and near the ground state's least direct gap. The times include all three, and the middle one twice.", "The gap with spin–orbit coupling isn't given as a value. The coupling leaves r²SCAN with little or no gap. Adding its shifts all the same would leave 0.17 eV, which may be far out."]}, "run_times": {"this_property": ["G₀W₀@HSE06 quasiparticle energies with their ground state, 3 runs (12 atoms): from 53 s (4 k-points, 1,750 bands, 165 eV screening cutoff) to 79 s (4 k-points, 936 bands, 105 eV screening cutoff) on 16 vCPUs (Intel Xeon), summing to 3.2 min.", "G₀W₀@HSE06 quasiparticle energies with their ground state, 2 runs (12 atoms): 75 s (36 k-points, 873 bands, 100 eV screening cutoff) and 2.0 min (4 k-points, 3,367 bands, 260 eV screening cutoff) on 60 vCPUs (Intel Xeon).", "G₀W₀@HSE06 quasiparticle energies with their ground state (12 atoms, 4 k-points, 873 bands, 100 eV screening cutoff): 98 s on 4 vCPUs (Intel Xeon).", "r²SCAN+rVV10 single point with band energies, 2 runs (12 atoms, 144 k-points): 16 s (bands at 7 k-points) and 18 s (bands at 4 k-points) on 4 vCPUs (Intel Xeon).", "G₀W₀@HSE06 quasiparticle energies with their ground state (12 atoms, 36 k-points, 873 bands, 100 eV screening cutoff): 6.0 min on 4 vCPUs (Intel Xeon).", "G₀W₀@HSE06 quasiparticle energies with their ground state (12 atoms, 144 k-points, 873 bands, 100 eV screening cutoff): 4.7 min on 16 vCPUs (Intel Xeon).", "r²SCAN+rVV10 single point with band energies (12 atoms, 144 k-points, bands at 13 k-points): 17 s on 4 vCPUs (Intel Xeon).", "r²SCAN single point, 2 runs (12 atoms): 8 s (36 k-points) and 12 s (144 k-points) on 4 vCPUs (AMD EPYC).", "r²SCAN single point with band energies, 4 runs (12 atoms, 144 k-points): from 13 s (bands at 77 k-points) to 16 s (bands at 52 k-points) on 16 vCPUs (AMD EPYC), summing to 58 s.", "r²SCAN single point with band energies (12 atoms, 144 k-points, bands at 19 k-points): 15 s on 4 vCPUs (AMD EPYC).", "r²SCAN+SOC single point with band energies (12 atoms, 98 k-points, with a search for the band edges over many further k-points): 51 s on 16 vCPUs (Intel Xeon).", "r²SCAN single point with band energies (12 atoms, 144 k-points, bands at 4 k-points): 17 s on 4 vCPUs (Intel Xeon).", "Together these used 6.5 vCPU-hours."]}}